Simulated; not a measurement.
{"formula": "Gd5Au2Sb", "space_group": "I4/mcm", "property": "orbital make-up of the electronic states", "method": {"name": "r²SCAN, with Löwdin's projections of the states", "program": "our DFT code", "known_error": "In our tests on 61 crystals, our DFT code and VASP agreed within 0.05 eV on a centre and 1 point on a share nine times in ten, but another choice of orbitals often changes a share by 10 to 60% of itself, and typically moves a centre by 0.1 eV, or by 0.3 for an early metal's d and 0.7 for a metal's p."}, "notes": ["Our DFT code projects the states on free atoms' orbitals, made orthogonal by Löwdin's method, and our own script averages over energy, so counts and shares are approximate.", "A shell's centre is the mean energy of the middle 80% of its filled states, over all its element's atoms, and its marks are the means around their 10% and 90% points. Its count includes its share of the bonds, so a formally empty shell has one too.", "r²SCAN puts Gd's filled 4f states about 3 eV too high, and its empty ones too low.", "Energies are from the Fermi level, and states are counted down to −12 eV, or −17 for Gd 5d, Sb 5s and Sb 5p. A shell may have gaps between its marks, so its centre is a mean and needn't be a level. Weight in a distant band can pull a mark far out, and the centre too.", "Densities of states are of both spins, and are converged to about 5%, except beside narrow peaks and in dips. Those at the Fermi level are averaged over about 0.1 eV, so beside a steep edge they take in its tail.", "The rest of the states lies in shells that aren't named, such as most elements' outer s, or in no orbital, as between the atoms. Most metals' empty p shells aren't projected on, so their neighbours' counts and shares take in part of that weight.", "The d shell of Gd is wide enough to take in part of the neighbours' states, so its weight in the filled states and at the Fermi level can be too high.", "These states are calculated without spin–orbit coupling, which would split Au 5d, Gd 4f and Sb 5p.", "The remaining notes are on the crystal's structure and ground state.", "r²SCAN can choose the wrong magnetic order in a metal."], "values": {"filled_shells": {"Gd 5d": {"electrons_per_atom": 2.2, "centre_eV": -1.91, "lower_mark_eV": -5.4, "upper_mark_eV": -0.2}, "Gd 4f": {"electrons_per_atom": 7.0, "centre_eV": -5.79, "lower_mark_eV": -5.9, "upper_mark_eV": -5.6}, "Au 5d": {"electrons_per_atom": 9.5, "centre_eV": -5.14, "lower_mark_eV": -5.8, "upper_mark_eV": -4.4}, "Sb 5s": {"electrons_per_atom": 1.5, "centre_eV": -9.74, "lower_mark_eV": -9.9, "upper_mark_eV": -8.4}, "Sb 5p": {"electrons_per_atom": 3.8, "centre_eV": -2.97, "lower_mark_eV": -4.1, "upper_mark_eV": -1.6}}, "states_at_the_fermi_level_per_eV_per_atom": 0.91, "mean_states_per_eV_per_atom_in_ranges_from_the_fermi_level": {"−1.5 to 0 eV": 0.69, "−0.3 to 0 eV": 0.85, "0 to 0.3 eV": 0.92, "0 to 1.5 eV": 2.7}, "shares_at_the_fermi_level_percent": {"Gd 5d": 76, "Au 5d": 2, "Gd 4f": 2, "Sb 5p": 2, "the rest": 16}, "states_at_the_fermi_level_per_eV_per_atom_of_its_element": {"Gd 5d": 1.11, "Gd 4f": 0.033, "Au 5d": 0.09, "Sb 5s": 0.024, "Sb 5p": 0.16}}, "structure": {"cell": {"a": 7.901, "c": 13.987}, "sites": [["Gd", "4c", 0, 0, 0], ["Gd", "16l", 0.1624, 0.6624, 0.1447], ["Au", "8h", 0.3691, 0.8691, 0], ["Sb", "4a", 0, 0, 0.25]], "relaxed_in": "r²SCAN", "starting_structure": "a calculated one from the Open Quantum Materials Database"}, "ground_state": {"method": "r²SCAN", "program": "our DFT code", "energy_above_hull_meV_per_atom": 12, "magnetic_order": "ferromagnetic"}, "notes_on_the_results": {"notes": ["Within 1.5 eV of the Fermi level the density of states, per eV and atom and averaged over about 0.1 eV, is highest (10.91) at +1.45 eV. Within 1.5 eV of the Fermi level it is lowest (0.43) at the lower end of that range."]}, "run_times": {"this_property": ["Our DFT code, r²SCAN single point with density of states (16 atoms, 5×5×5 k-mesh, 10×10×10 k-mesh for the density of states, spin-polarised): 2.5 min on 16 vCPUs (AMD EPYC)."]}}